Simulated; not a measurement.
{"formula": "VPd2", "space_group": "Immm", "property": "magnetic moments under pressure", "method": {"name": "r²SCAN, from cells of slightly less and more volume with the shape and atoms relaxed, at 0 K", "program": "dft", "known_error": "In our tests of r²SCAN on three strongly magnetic metals, the net moment's fall with pressure was within 12% of the measured one in two of them, but three times too small in YFe₂, and in 29 crystals whose d ln m/d ln V was 1 or more, another meta-GGA found no magnetic order in half, and typically differed by a factor of two in the rest."}, "notes": ["r²SCAN can give V, Cr or Mn moments that are too large, or that the real metal lacks, and may then make it far too soft. In one test, on ten metals in which a third or more of the atoms were of those elements and had at least 1 μB, three bulk moduli were 24 to 43% below the measured ones, and the rest within 18%.", "The remaining notes are on the crystal's structure and ground state.", "r²SCAN can give a metal moments that are too large, or that the real one lacks, and can choose the wrong order.", "r²SCAN's large moments on V made several metals' volumes over 5% too large in our tests."], "caution": "The crystal's structure or ground state is in some doubt; see the notes after the results.", "structure": {"cell": {"a": 2.746, "b": 3.805, "c": 8.282}, "sites": [["V", "2a", 0, 0, 0], ["Pd", "4i", 0, 0, 0.3367]], "relaxed_in": "r²SCAN", "starting_structure": "a measured one from the Crystallography Open Database"}, "values": {"log_moment_slope_with_log_volume": 2.45, "hydrostatic_bulk_modulus_GPa": 177}, "ground_state": {"method": "r²SCAN", "program": "dft", "energy_above_hull_meV_per_atom": 0, "magnetic_order": "antiferromagnetic"}, "notes_on_the_results": {"notes": ["With 2% less and more volume (steps of 0.02 in ln V), and the shape and atoms relaxed, in the same magnetic order, the pressure changes by +3.72 and −3.35 GPa, which is a bulk modulus of 177 GPa. Each 1% of volume changes a by 0.39%, b by 0.26% and c by 0.35%.", "The integral of the spin density's size, which is 0.65 μB per atom, changes by −5.03% when squeezed and by +4.76% when stretched, so d ln m/d ln V is 2.45.", "The remaining notes are on the crystal's structure and ground state.", "Learned potentials relaxed some other structures of this formula and put them higher, and DFT didn't calculate them, so one may still be lower.", "In its magnetic order, a distortion strains the crystal by up to 0.3%, which is averaged out in the structure that is given."]}, "run_times": {"this_property": ["r²SCAN relaxation in a fixed cell, 9 runs (6 atoms, 972 k-points, spin-polarised): from 20 s (1 step) to 90 s (2 steps) on 16 vCPUs, summing to 7.7 min."]}}